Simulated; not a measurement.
{"series": "Permittivity and gap: anatase TiO₂ with 1 Hf for Ti in 8 formula units, as a (101) film under biaxial strain", "what_changes": "the strain", "about": "These values are gathered from the members' own records, and the series may have further members that aren't given here. A pair of members is compared in the methods that have both. The methods disagree on it if two put it in opposite orders, each by more than any stated margin, and it's otherwise too close to tell if one is within that margin. Signs are counted likewise. A percentage is null where the mean size is within the margin. Agreement between methods doesn't show that they're right.", "quantities": [{"quantity": "1000 over the static permittivity normal to the film", "methods_and_checks": ["DFT in VASP at 0 K, in small ordered cells, from structures that the learned potential PET-MAD proposed. Each functional has its own relaxations. A ferroelectric cell's permittivity is that of one frozen domain. So a dopant or strain that makes it more polar can lower it here, and yet raise it at room temperature, by bringing the Curie point nearer. No such permittivity has a check against measurements. Of the checks against measurements that bear on such cells, r²SCAN+rVV10 passed 1 and missed 4, as the members' records say. It missed the check of changes with doping and alloying. A doped cell is one arrangement in one shape of cell, either of which can decide the sign of a change."], "members": [{"member": "−2%", "note": "By formal charges, its ions' shifts give a polarisation in µC/cm² of 1.7 in r²SCAN+rVV10, 1.9 in PBEsol and 1.6 in the LDA. Its own record lists a doubt.", "r²SCAN+rVV10": 15.5, "PBEsol": 13.6, "LDA": 16.3}, {"member": "0%", "r²SCAN+rVV10": 15.4, "PBEsol": 12.9, "LDA": 18.0}, {"member": "+2%", "note": "By formal charges, its ions' shifts give a polarisation in µC/cm² of 1.8 in r²SCAN+rVV10, 2.2 in PBEsol and 1.2 in the LDA. Its own record lists a doubt.", "r²SCAN+rVV10": 19.3, "PBEsol": 17.7, "LDA": 22.2}], "agreement": {"margin": 0.4, "all methods": {"on_each_member's_sign": {"agree": 3, "disagree": 0}, "on_each_pair's_order": {"agree": 2, "disagree": 1}}, "PBEsol against r²SCAN+rVV10": {"on_each_member's_sign": {"agree": 3, "disagree": 0}, "on_each_pair's_order": {"agree": 2, "disagree": 0, "too_close_to_tell": 1}, "mean_difference": -2.0, "mean_absolute_difference_as_percent_of_the_mean_size": 12.0, "mean_absolute_difference_in_changes_between_members_as_percent_of_their_mean_size": 23.1}, "LDA against r²SCAN+rVV10": {"on_each_member's_sign": {"agree": 3, "disagree": 0}, "on_each_pair's_order": {"agree": 2, "disagree": 0, "too_close_to_tell": 1}, "mean_difference": 2.1, "mean_absolute_difference_as_percent_of_the_mean_size": 12.5, "mean_absolute_difference_in_changes_between_members_as_percent_of_their_mean_size": 53.8}}}, {"quantity": "1000 over the mean static permittivity", "methods_and_checks": ["DFT in VASP at 0 K, in small ordered cells, from structures that the learned potential PET-MAD proposed. Each functional has its own relaxations. A ferroelectric cell's permittivity is that of one frozen domain. So a dopant or strain that makes it more polar can lower it here, and yet raise it at room temperature, by bringing the Curie point nearer. No such permittivity has a check against measurements. Of the checks against measurements that bear on such cells, r²SCAN+rVV10 passed 1 and missed 4, as the members' records say. It missed the check of changes with doping and alloying. A doped cell is one arrangement in one shape of cell, either of which can decide the sign of a change."], "members": [{"member": "−2%", "note": "By formal charges, its ions' shifts give a polarisation in µC/cm² of 1.7 in r²SCAN+rVV10, 1.9 in PBEsol and 1.6 in the LDA. Its own record lists a doubt.", "r²SCAN+rVV10": 23.2, "PBEsol": 21.1, "LDA": 24.4}, {"member": "0%", "r²SCAN+rVV10": 17.9, "PBEsol": 15.2, "LDA": 20.6}, {"member": "+2%", "note": "By formal charges, its ions' shifts give a polarisation in µC/cm² of 1.8 in r²SCAN+rVV10, 2.2 in PBEsol and 1.2 in the LDA. Its own record lists a doubt.", "r²SCAN+rVV10": 16.1, "PBEsol": 15.0, "LDA": 7.6}], "agreement": {"margin": 0.4, "all methods": {"on_each_member's_sign": {"agree": 3, "disagree": 0}, "on_each_pair's_order": {"agree": 2, "disagree": 0, "too_close_to_tell": 1}}, "PBEsol against r²SCAN+rVV10": {"on_each_member's_sign": {"agree": 3, "disagree": 0}, "on_each_pair's_order": {"agree": 2, "disagree": 0, "too_close_to_tell": 1}, "mean_difference": -1.97, "mean_absolute_difference_as_percent_of_the_mean_size": 10.3, "mean_absolute_difference_in_changes_between_members_as_percent_of_their_mean_size": 22.5}, "LDA against r²SCAN+rVV10": {"on_each_member's_sign": {"agree": 3, "disagree": 0}, "on_each_pair's_order": {"agree": 3, "disagree": 0}, "mean_difference": -1.53, "mean_absolute_difference_as_percent_of_the_mean_size": 21.7, "mean_absolute_difference_in_changes_between_members_as_percent_of_their_mean_size": 157.7}}}, {"quantity": "the permittivity between fields of ±1 MV/cm normal to the film", "methods_and_checks": ["DFT in VASP at 0 K, in small ordered cells, from structures that the learned potential PET-MAD proposed. Each functional has its own relaxations. Of the checks against measurements that bear on such cells, r²SCAN+rVV10 passed none and missed 1, as the members' records say. A doped cell is one arrangement in one shape of cell, either of which can decide the sign of a change."], "members": [{"member": "−2%", "note": "Its own record lists a doubt.", "r²SCAN+rVV10": 66.0, "PBEsol": 78.5, "LDA": 61.5}, {"member": "0%", "r²SCAN+rVV10": 62.4, "PBEsol": 70.7, "LDA": 54.7}, {"member": "+2%", "note": "Its own record lists a doubt.", "r²SCAN+rVV10": 51.0, "PBEsol": 55.1, "LDA": 44.8}], "agreement": {"margin": 1.8, "all methods": {"on_each_member's_sign": {"agree": 3, "disagree": 0}, "on_each_pair's_order": {"agree": 3, "disagree": 0}}, "PBEsol against r²SCAN+rVV10": {"on_each_member's_sign": {"agree": 3, "disagree": 0}, "on_each_pair's_order": {"agree": 3, "disagree": 0}, "mean_difference": 8.3, "mean_absolute_difference_as_percent_of_the_mean_size": 13.9, "mean_absolute_difference_in_changes_between_members_as_percent_of_their_mean_size": 56.0}, "LDA against r²SCAN+rVV10": {"on_each_member's_sign": {"agree": 3, "disagree": 0}, "on_each_pair's_order": {"agree": 3, "disagree": 0}, "mean_difference": -6.13, "mean_absolute_difference_as_percent_of_the_mean_size": 10.3, "mean_absolute_difference_in_changes_between_members_as_percent_of_their_mean_size": 21.3}}}, {"quantity": "the gap, in eV", "methods_and_checks": ["DFT in VASP at 0 K, in small ordered cells, from structures that the learned potential PET-MAD proposed. Each functional has its own relaxations, but for the hybrids and any G₀W₀, which are on the r²SCAN+rVV10 structures. Of the checks against measurements that bear on such cells, HSE06 passed 1 and missed none, as the members' records say. A doped cell is one arrangement in one shape of cell, either of which can decide the sign of a change."], "members": [{"member": "−2%", "note": "Its own record lists a doubt.", "r²SCAN+rVV10": 2.61, "PBEsol": 2.23, "LDA": 2.21, "HSE06": 3.77, "dielectric-dependent hybrid": 3.67}, {"member": "0%", "r²SCAN+rVV10": 2.54, "PBEsol": 2.15, "LDA": 2.12, "HSE06": 3.69, "dielectric-dependent hybrid": 3.58}, {"member": "+2%", "note": "Its own record lists a doubt.", "r²SCAN+rVV10": 2.59, "PBEsol": 2.22, "LDA": 2.17, "HSE06": 3.74, "dielectric-dependent hybrid": 3.64}], "agreement": {"margin": 0.02, "all methods": {"on_each_member's_sign": {"agree": 3, "disagree": 0}, "on_each_pair's_order": {"agree": 2, "disagree": 0, "too_close_to_tell": 1}}, "PBEsol against r²SCAN+rVV10": {"on_each_member's_sign": {"agree": 3, "disagree": 0}, "on_each_pair's_order": {"agree": 2, "disagree": 0, "too_close_to_tell": 1}, "mean_difference": -0.38, "mean_absolute_difference_as_percent_of_the_mean_size": 14.7, "mean_absolute_difference_in_changes_between_members_as_percent_of_their_mean_size": 28.6}, "LDA against r²SCAN+rVV10": {"on_each_member's_sign": {"agree": 3, "disagree": 0}, "on_each_pair's_order": {"agree": 2, "disagree": 0, "too_close_to_tell": 1}, "mean_difference": -0.413, "mean_absolute_difference_as_percent_of_the_mean_size": 16.0, "mean_absolute_difference_in_changes_between_members_as_percent_of_their_mean_size": 28.6}, "HSE06 against r²SCAN+rVV10": {"on_each_member's_sign": {"agree": 3, "disagree": 0}, "on_each_pair's_order": {"agree": 2, "disagree": 0, "too_close_to_tell": 1}, "mean_difference": 1.15, "mean_absolute_difference_as_percent_of_the_mean_size": 44.7, "mean_absolute_difference_in_changes_between_members_as_percent_of_their_mean_size": 14.3}, "dielectric-dependent hybrid against r²SCAN+rVV10": {"on_each_member's_sign": {"agree": 3, "disagree": 0}, "on_each_pair's_order": {"agree": 2, "disagree": 0, "too_close_to_tell": 1}, "mean_difference": 1.05, "mean_absolute_difference_as_percent_of_the_mean_size": 40.7, "mean_absolute_difference_in_changes_between_members_as_percent_of_their_mean_size": 28.6}}}]}